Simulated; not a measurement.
{"formula": "CrGe", "space_group": "P2_13", "property": "plasma frequency and Fermi velocity", "method": {"name": "r²SCAN", "program": "The DFT code and BoltzTraP2 26.3.1", "known_error": "In our tests on 28 metals, its plasma frequencies missed the measured ones by 13% in the median and were mostly too high, most of all in the magnets Fe and FeSn, at 1.7 and 2.6 times the measured."}, "notes": ["BoltzTraP2 interpolated the bands from 510 irreducible k-points. The sums over the Fermi surface are at 300 K, without spin–orbit coupling, averaged over magnetic domains. The plasma frequency is Drude's, unscreened. All electrons are taken to have one mean free path λ, which isn't calculated. Correlations that make electrons heavier are left out.", "These are the figures of the magnetic order that is given, and can change much with that order.", "The remaining notes are on the crystal's structure and ground state.", "r²SCAN puts the magnetic metals Cr, Fe and Co too low in energy beside many of their compounds, so one that has been made can seem unstable, most of all where that element is among its competing phases.", "A non-collinear magnetic order, of which none was calculated, may be lower.", "r²SCAN can give a metal moments that are too large, or that the real one lacks, and can choose the wrong order.", "r²SCAN's large moments on Cr made several metals' volumes over 5% too large in our tests."], "caution": "The crystal's structure or ground state is in some doubt; see the notes after the results.", "values": {"plasma_frequency_eV": 2.04, "rms_fermi_velocity_1e5_m_per_s": 2.56, "resistivity_times_mean_free_path_1e-16_ohm_m2": 36.8}, "structure": {"cell": {"a": 4.895}, "sites": [["Cr", "4a", 0.1128, 0.1128, 0.1128], ["Ge", "4a", 0.404, 0.404, 0.404]], "relaxed_in": "r²SCAN", "starting_structure": "a calculated one from the Materials Project"}, "ground_state": {"method": "r²SCAN", "program": "dft", "energy_above_hull_meV_per_atom": 69, "magnetic_order": "antiferromagnetic"}, "notes_on_the_results": {"notes": ["The remaining notes are on the crystal's structure and ground state.", "In its magnetic order, a distortion strains the crystal by up to 0.4% and shifts atoms by up to 0.07 Å, which is averaged out in the structure that is given."]}, "run_times": {"this_property": ["r²SCAN single point with band energies, 3 runs (8 atoms, 864 k-points, spin-polarised): from 67 s (bands at 320 k-points) to 87 s (bands at 175 k-points) on 16 vCPUs (AMD EPYC), summing to 3.8 min.", "BoltzTraP2, band interpolation and Boltzmann transport, 2 runs (8 atoms): 4 s (8 bands, 175 irreducible k-points) and 5 s (10 bands, 510 irreducible k-points) on 4 vCPUs (AMD EPYC).", "Together these used 62 vCPU-minutes."]}}